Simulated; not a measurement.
{"formula": "ZnAl2S4", "space_group": "Fd-3m", "property": "point defect", "of": {"defect": "In on Zn's site"}, "method": {"name": "r²SCAN supercell at one k-point, searched from several starting structures in PBEsol, corrected for its size, and set against HSE06's band edges", "program": "VASP 6.6.1, with our DFT code for the band edges and the permittivity, and pydefect 0.10.1 for the correction", "known_error": "Twenty donors' levels were 0.15 eV from measured ones on average, but the seven deeper than 0.1 eV were 0.4 off and the worst 1.4; formation energies were 0.5 eV off for Schottky and Frenkel pairs, nearly all in halides, and a like calculation of neutral oxygen vacancies was 0.8 eV off."}, "notes": ["Charges from +1 to −1 were calculated, in a supercell of 56 atoms whose images lie 10.0 Å apart. There, at one mean-value k-point, away from Γ, VASP relaxed ten defect structures with PBEsol, and then, with r²SCAN, the best at each charge that the defect held. A relaxation stops, often at its first step in the second functional, once it is predicted to gain under 4 meV more in the first or 8 meV in the second, and that gain is counted. One that runs out of steps may have up to 50 meV left. The size correction (after Kumagai and Oba) uses a static permittivity of 10.6.", "The remaining notes are on the crystal's structure and ground state.", "The gap in r²SCAN is typically 20 to 30% too narrow, by our tests."], "caution": "Some of these results are doubtful; see the notes after them.", "structure": {"origin_choice": 2, "cell": {"a": 10.017}, "sites": [["Zn", "8a", 0.125, 0.125, 0.125], ["Al", "16d", 0.5, 0.5, 0.5], ["S", "32e", 0.2593, 0.2593, 0.2593]], "relaxed_in": "r²SCAN", "starting_structure": "a measured one from the Crystallography Open Database"}, "values": {"host_band_gap_eV": 3.43, "stable_charges": [1, -1], "transition_levels": [{"charges": "+1/-1", "above_valence_band_eV": 3.05, "below_conduction_band_eV": 0.38}], "formation_energy_with_fermi_level_at_valence_band_top_eV": {"+1": -1.72, "0": 1.43, "-1": 4.37}, "formation_energy_with_fermi_level_in_mid_gap_eV": -0.01, "growth_for_these_energies": {"favours_the_defect": "most", "chemical_potentials_from_elements_at_0_K_eV": {"In": -0.41, "Zn": -1.16}, "in_equilibrium_with": ["solid Al₂S₃ from the Materials Project", "solid InAlS₃ from the Materials Project", "solid InAlS₂ from OQMD"]}, "capture_of_a_carrier": {"charge_before": -1, "captures": "hole", "zero_phonon_line_eV": 2.94, "relaxation_energy_eV": 0.68, "mean_phonon_energy_meV": 23, "huang_rhys_factor": null, "classical_barrier_to_nonradiative_capture_eV": 1.9, "emission_peak_if_radiative_eV": 2.27, "emission_width_at_300_K_eV": 0.45}}, "ground_state": {"method": "r²SCAN", "program": "our DFT code", "energy_above_hull_meV_per_atom": 0, "magnetic_order": "none"}, "notes_on_the_results": {"notes": ["Aligned by the mean electrostatic potential, HSE06's valence-band top lies 0.43 eV below r²SCAN's, and its conduction-band bottom 0.08 eV above r²SCAN's, whose gap is 2.92 eV with the supercell's settings. Unless it is said below, a deep level stays put while those edges move, so its depth changes by that edge's shift.", "The level (+1/−1) takes more than one electron at once (negative U), and there the charge 0 lies 0.11 eV higher.", "At a charge of +1, it has 4 S at 2.43 Å, where Zn had 4 S at 2.33 Å. At a charge of −1, it has 3 S at 2.50 Å and 1 Zn at 2.94 Å, where Zn had 4 S at 2.33 Å (of which 1 S is now 3.70 Å away), and lies 1.4 Å off the site.", "At a charge of −1 the defect can capture a hole from the valence-band top, which frees 2.94 eV. The atoms then move, by 13.2 amu^½ Å in mass-weighted distance, and give 0.68 eV to phonons, so the emission peaks at 2.27 eV. Of that relaxation, 0.12 eV is the correction for the cell's size, mostly for the ions' polarisation beyond it. The motion and its forces are only those within the cell. By the forces that set off that motion, the phonons' mean energy is 23 meV, and so the Huang–Rhys factor is 29. That makes the band 0.29 eV wide at half its height in the cold, and 0.45 eV at 300 K. The two states' parabolas cross 1.9 eV up, which is the classical barrier to capture without light. Any error in HSE06's gap passes into these energies. This capture is at the level (0/−1), 2.94 eV above the valence-band top and 0.49 eV below the conduction-band bottom. That isn't among the levels above, since the state at a charge of 0 misses being stable by 0.11 eV where it comes nearest. In that state, with one unpaired electron and 37% of the atoms' spin on one In, it has 4 S at 2.47 to 2.53 Å, where Zn had 4 S at 2.33 Å. Stiff modes rule the phonons' mean energy, and far softer ones the atoms' motion, so that Huang–Rhys factor can't be trusted. In our tests in GaN, this method's emission peaks were 0.15 to 0.9 eV too low.", "With the Fermi level less than 1.72 eV above the valence-band top its energy is below zero, so it would form until it had pushed the Fermi level back.", "Only the nearest neighbours are listed, so longer bonds may be left out. HSE06 often makes so wide a gap too narrow, by a few tenths of an eV or, in the widest, by over 2 eV, so levels may lie further from one edge or both than is given, and one just inside the true gap may be missed. The edges' error also passes into the formation energies of charged states, and of those with a shallow or localised carrier."]}, "run_times": {"this_property": ["Our DFT code, r²SCAN single point (14 atoms, 4×4×4 k-mesh): 5 s on 4 vCPUs (Intel Xeon).", "Our DFT code, HSE06 single point with band energies (14 atoms, 4×4×4 k-mesh, bands at 1 k-point): 45 s on 16 vCPUs (Intel Xeon).", "Our DFT code, r²SCAN single point with band energies (14 atoms, 4×4×4 k-mesh, bands at 4 k-points): 5 s on 4 vCPUs (Intel Xeon).", "Our DFT code, r²SCAN DFPT Γ-point phonons, permittivity and Born charges with their ground state (14 atoms, 4×4×4 k-mesh, further k-points of its own for the field's response): 23 s on 16 vCPUs (Intel Xeon).", "pydefect, finite-size charge corrections, 10 runs: 2 to 3 s each on 4 vCPUs, summing to 27 s.", "Its runs, timed or not, include those on the perfect crystal, and any on an element, but not those behind its hull of competing phases."]}}